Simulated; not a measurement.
{"material": "amorphous Ta₇₈Ti₂₂ oxide", "family": "optical oxide films and glasses", "design": {"base": "Ta", "second": "Ti", "second_percent": 22, "third": null, "third_percent": 0, "fourth": null, "fourth_percent": 0}, "nominal_atomic_percent": {"O": 70.5, "Ta": 23.01, "Ti": 6.49}, "method": "One cell of this glass, which learned potentials quenched from the melt and DFT then relaxed. One cell's values scatter about the glass's. Springs kept the hot anions from pairing. So fast a quench leaves more disorder than a real glass has, and the composition may really crystallise or unmix. VASP then calculated the cells in r²SCAN+rVV10 at one k-point, without spin. A cell counts as relaxed if no force is over 0.15 eV/Å. A learned potential proposes how the ions follow a strain or a field, and directions in which it slides are pinned. That can leave one cell's modulus a fifth too high. The moduli are Voigt's averages, an upper bound. Neighbours are counted within 1.32 times the cation's usual distance to its three nearest anions, and their means are over the cations. The mean bond length averages each kind of bond's median. The formation energy is from the elements' crystals and molecules, whose runs had their own cutoff and k-meshes, with no correction. The electrons' responses are plain r²SCAN's. The spectrum is of independent electrons on a finer mesh, with the empty bands raised by HSE06's shift. Tauc's line is fitted where α is 30,000 to 200,000 per cm, and no gap is given where it ends well below the cells' lowest transitions. The index is at 633 nm, from ε∞ in a finite field, with that spectrum's dispersion.", "check_against_measurements": {"summary": "Against measurements on dense films and bulk glasses of oxides and oxynitrides, this method's mean error, and its root-mean-square error in a change, were: density 1% low and 5% (45 cases); Young's modulus 18% low and 21% (29 cases); index 1% high and 3% (34 cases); dielectric constant κ 3% low and 37% (76 cases); Tauc gap 13% low and 23% (31 cases, and 1 with no value). Over amorphous materials of all sorts, they were 1% high and 2% for 50 bond lengths, and 1% high and 13% for 53 coordination numbers. No formation energy or thermal conductivity was compared.", "properties": {"density": {"bar": "met", "least_change_taken_as_resolved": "12%"}, "Young's modulus": {"bar": "missed, with an error in a change of 21% (23% among films), against a bar of 11% and 64% for predicting no change", "least_change_taken_as_resolved": "26%"}, "refractive index": {"bar": "missed, with an error in a change of 4.1% among films, against a bar of 3.5% and 19% for predicting no change", "least_change_taken_as_resolved": "7%"}, "dielectric constant κ": {"bar": "missed, with an error in a change of 37% (45% among films), against a bar of 15% and 90% for predicting no change", "least_change_taken_as_resolved": "57%"}, "Tauc gap": {"bar": "missed, with an error in a change of 23%, against a bar of 9% and 39% for predicting no change", "least_change_taken_as_resolved": "26%"}, "mean bond length": {"bar": "missed, with an error in a change of 2.7% among films, against a bar of 2% and 22% for predicting no change", "least_change_taken_as_resolved": "4%"}, "mean coordination number": {"bar": "missed, with an error in a change of 13% (15% among films), against a bar of 10% and 69% for predicting no change", "least_change_taken_as_resolved": "17%"}}}, "atoms_in_the_cell": {"O": 72, "Ta": 24, "Ti": 6}, "density_g_per_cm3": 6.911, "youngs_modulus_gpa": 100.963, "mean_coordination": 5.633, "mean_bond_length_angstrom": 1.953, "formation_energy_ev_per_atom": -3.063, "static_dielectric_constant": 18.752, "refractive_index": 2.149, "tauc_gap_ev": 4.379, "bulk_modulus_gpa": 74.901, "shear_modulus_gpa": 39.583, "electronic_dielectric_constant": 4.414, "hse06_gap_between_levels_at_gamma_ev": 4.361, "failures": [], "structure_from_the_learned_potential": {"cubic_cell_side_angstrom": 11.175, "positions_angstrom": {"O": [[3.312, 6.106, 8.905], [3.29, 8.377, 11.057], [8.238, 1.238, 4.657], [1.339, 11.098, 7.309], [7.574, 5.694, 1.585], [1.074, 8.647, 10.292], [4.619, 2.03, 9.943], [10.741, 1.987, 3.487], [3.744, 9.803, 6.461], [8.872, 8.233, 8.528], [10.56, 5.688, 1.239], [8.783, 0.084, 7.225], [10.379, 10.22, 9.104], [9.765, 3.411, 8.674], [4.496, 1.293, 1.306], [9.021, 8.036, 2.37], [0.014, 10.557, 0.397], [10.297, 4.803, 6.088], [7.074, 0.392, 2.637], [3.094, 1.506, 7.718], [7.788, 9.242, 4.029], [2.665, 8.756, 8.415], [3.653, 7.607, 2.941], [9.922, 8.02, 10.955], [1.853, 8.625, 5.049], [4.611, 3.734, 8.037], [9.365, 1.458, 0.78], [8.238, 10.092, 0.315], [6.207, 8.135, 7.852], [1.635, 2.854, 5.57], [9.511, 10.728, 2.639], [7.842, 6.69, 10.513], [6.447, 10.415, 5.862], [1.332, 8.682, 1.984], [7.694, 4.92, 4.305], [8.243, 3.061, 2.402], [5.501, 7.8, 4.856], [10.996, 3.581, 11.05], [10.19, 9.747, 5.474], [2.714, 11.1, 10.066], [3.202, 2.421, 3.11], [5.78, 3.908, 1.099], [5.553, 1.709, 6.204], [9.03, 5.715, 8.003], [8.774, 7.093, 5.589], [10.994, 7.375, 3.888], [5.972, 5.687, 9.302], [1.959, 6.013, 0.291], [3.839, 7.156, 6.588], [1.066, 3.632, 8.068], [9.232, 1.238, 9.564], [8.212, 3.264, 6.452], [1.131, 3.961, 2.595], [0.265, 6.452, 9.191], [2.026, 0.586, 1.193], [10.745, 1.458, 7.021], [1.196, 6.222, 6.866], [6.749, 5.783, 6.989], [7.037, 2.007, 8.446], [7.901, 3.989, 10.674], [4.536, 4.935, 5.845], [5.233, 5.361, 3.283], [4.794, 11.164, 3.954], [4.94, 11.091, 8.355], [1.813, 0.525, 3.829], [2.397, 3.265, 0.216], [2.379, 6.077, 4.274], [5.968, 2.602, 3.791], [3.578, 9.966, 1.709], [5.105, 6.578, 0.568], [0.254, 8.67, 7.444], [6.174, 8.897, 1.685]], "Ta": [[1.433, 2.448, 3.767], [11.044, 5.088, 7.802], [9.163, 6.788, 0.977], [9.42, 8.353, 4.438], [5.2, 1.868, 8.113], [9.081, 1.392, 2.928], [9.364, 2.895, 10.599], [6.417, 5.303, 0.034], [5.425, 8.962, 6.316], [7.768, 9.891, 2.208], [4.485, 8.183, 1.41], [6.334, 0.895, 4.715], [3.1, 10.666, 8.184], [7.605, 6.903, 8.571], [4.727, 5.526, 7.706], [3.431, 0.498, 2.788], [4.257, 6.268, 4.547], [1.991, 7.905, 6.779], [1.772, 9.817, 0.576], [8.352, 5.126, 6.01], [8.82, 1.944, 7.675], [10.585, 10.55, 7.183], [6.656, 4.033, 2.86], [3.267, 1.642, 11.166]], "Ti": [[9.639, 10.987, 10.84], [2.233, 7.073, 10.075], [10.633, 8.266, 9.312], [1.567, 7.613, 3.555], [1.072, 4.489, 0.891], [1.399, 2.073, 7.161]]}}, "structure_relaxed_by_dft": {"cubic_cell_side_angstrom": 11.158, "positions_angstrom": {"O": [[3.307, 6.091, 8.891], [3.289, 8.389, 11.023], [8.25, 1.225, 4.658], [1.335, 11.089, 7.327], [7.535, 5.685, 1.59], [1.064, 8.639, 10.28], [4.631, 1.994, 9.939], [10.73, 2.004, 3.481], [3.696, 9.791, 6.446], [8.857, 8.235, 8.502], [10.525, 5.656, 1.224], [8.756, 0.074, 7.229], [10.363, 10.2, 9.095], [9.753, 3.426, 8.655], [4.503, 1.284, 1.324], [8.98, 8.033, 2.359], [0.022, 10.561, 0.389], [10.297, 4.798, 6.076], [7.067, 0.397, 2.626], [3.104, 1.493, 7.715], [7.756, 9.237, 4.023], [2.664, 8.712, 8.41], [3.638, 7.593, 2.938], [9.898, 7.996, 10.939], [1.828, 8.616, 5.025], [4.62, 3.71, 8.034], [9.349, 1.45, 0.782], [8.226, 10.067, 0.294], [6.179, 8.124, 7.852], [1.639, 2.877, 5.583], [9.507, 10.694, 2.632], [7.806, 6.696, 10.501], [6.44, 10.391, 5.86], [1.331, 8.67, 1.976], [7.695, 4.923, 4.284], [8.236, 3.058, 2.387], [5.488, 7.81, 4.835], [11.022, 3.561, 11.007], [10.183, 9.749, 5.458], [2.717, 11.067, 10.075], [3.21, 2.433, 3.12], [5.756, 3.884, 1.091], [5.56, 1.691, 6.2], [9.025, 5.717, 7.989], [8.768, 7.105, 5.594], [10.95, 7.358, 3.848], [5.968, 5.668, 9.277], [1.959, 6.029, 0.304], [3.845, 7.153, 6.574], [1.079, 3.605, 8.094], [9.263, 1.25, 9.542], [8.19, 3.27, 6.443], [1.14, 3.985, 2.593], [0.27, 6.443, 9.174], [2.014, 0.608, 1.215], [10.721, 1.456, 7.012], [1.203, 6.188, 6.854], [6.74, 5.781, 6.972], [7.038, 2.015, 8.465], [7.909, 4.012, 10.668], [4.515, 4.918, 5.835], [5.223, 5.351, 3.282], [4.794, 11.132, 3.956], [4.946, 11.044, 8.334], [1.807, 0.543, 3.851], [2.418, 3.279, 0.226], [2.363, 6.068, 4.272], [5.965, 2.595, 3.796], [3.573, 9.962, 1.699], [5.081, 6.562, 0.565], [0.252, 8.649, 7.429], [6.163, 8.874, 1.666]], "Ta": [[1.438, 2.467, 3.777], [11.021, 5.06, 7.803], [9.13, 6.767, 0.978], [9.398, 8.361, 4.423], [5.202, 1.845, 8.098], [9.079, 1.386, 2.911], [9.366, 2.899, 10.594], [6.394, 5.283, 0.023], [5.394, 8.952, 6.316], [7.749, 9.87, 2.186], [4.468, 8.169, 1.401], [6.345, 0.88, 4.7], [3.093, 10.632, 8.179], [7.585, 6.903, 8.554], [4.72, 5.506, 7.685], [3.427, 0.505, 2.801], [4.248, 6.275, 4.541], [1.972, 7.881, 6.756], [1.784, 9.815, 0.568], [8.351, 5.132, 5.99], [8.801, 1.947, 7.66], [10.56, 10.539, 7.176], [6.644, 4.029, 2.846], [3.273, 1.64, 0.004]], "Ti": [[9.629, 10.971, 10.817], [2.237, 7.075, 10.048], [10.609, 8.244, 9.301], [1.542, 7.59, 3.539], [1.091, 4.49, 0.882], [1.404, 2.068, 7.167]]}}, "run_times": ["melt and quench on the learned potential PET-MAD-S 1.6 (with VASP's single points, to correct its pressure), 6 runs (98 to 102 atoms): 6,403 to 8,460 s each on 4 vCPUs (AMD EPYC).", "r²SCAN+rVV10 relaxation in VASP, 6 runs (98 to 102 atoms): 501 to 2,742 s each on 16 vCPUs (AMD EPYC, Intel Xeon).", "r²SCAN response to a field in VASP, 4 runs (98 to 102 atoms): 2,370 to 4,110 s each on 16 vCPUs (AMD EPYC).", "r²SCAN+rVV10 force constants in VASP, 4 runs (98 to 102 atoms): 548 to 1,219 s each on 16 vCPUs (AMD EPYC, Intel Xeon).", "r²SCAN+rVV10 elastic constants in VASP, 6 runs (98 to 102 atoms): 1,001 to 1,801 s each on 16 vCPUs (AMD EPYC, Intel Xeon).", "HSE06 levels in VASP, 4 runs (98 to 102 atoms): 309 to 574 s each on 16 vCPUs (AMD EPYC).", "r²SCAN optical spectrum in VASP, 4 runs (98 to 102 atoms): 766 to 1,005 s each on 16 vCPUs (AMD EPYC)."]}